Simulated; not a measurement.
{"formula": "PtAg3", "space_group": "Pm-3m", "property": "orbital make-up of the electronic states", "method": {"name": "r²SCAN, with Löwdin's projections of the states", "program": "our DFT code", "known_error": "In our tests on 61 crystals, our DFT code and VASP agreed within 0.05 eV on a centre and 1 point on a share nine times in ten, but another choice of orbitals often changes a share by 10 to 60% of itself, and typically moves a centre by 0.1 eV, or by 0.3 for an early metal's d and 0.7 for a metal's p."}, "notes": ["Our DFT code projects the states on free atoms' orbitals, made orthogonal by Löwdin's method, and our own script averages over energy, so counts and shares are approximate.", "A shell's centre is the mean energy of the middle 80% of its filled states, over all its element's atoms, and its marks are the means around their 10% and 90% points. Its count includes its share of the bonds, so a formally empty shell has one too.", "Energies are from the Fermi level, and states are counted down to −12 eV. A shell may have gaps between its marks, so its centre is a mean and needn't be a level. Weight in a distant band can pull a mark far out, and the centre too.", "Densities of states are of both spins, and are converged to about 5%, except beside narrow peaks and in dips. Those at the Fermi level are averaged over about 0.1 eV, so beside a steep edge they take in its tail.", "These states are calculated without spin–orbit coupling, which would split Pt 5d."], "caution": "Some of these results are doubtful; see the notes after them.", "values": {"filled_shells": {"Pt 5d": {"electrons_per_atom": 9.3, "centre_eV": -2.07, "lower_mark_eV": -4.9, "upper_mark_eV": -1.0}, "Ag 4d": {"electrons_per_atom": 9.9, "centre_eV": -4.41, "lower_mark_eV": -5.8, "upper_mark_eV": -2.6}}, "states_at_the_fermi_level_per_eV_per_atom": 0.3, "mean_states_per_eV_per_atom_in_ranges_from_the_fermi_level": {"−1.5 to 0 eV": 0.87, "−0.3 to 0 eV": 0.31, "0 to 0.3 eV": 0.27, "0 to 1.5 eV": 0.23}, "shares_at_the_fermi_level_percent": {"Pt 5d": 19, "Ag 4d": 16, "the rest": 65}, "states_at_the_fermi_level_per_eV_per_atom_of_its_element": {"Pt 5d": 0.23, "Ag 4d": 0.063}}, "structure": {"cell": {"a": 4.051}, "sites": [["Pt", "1a", 0, 0, 0], ["Ag", "3c", 0, 0.5, 0.5]], "relaxed_in": "r²SCAN", "starting_structure": "a calculated one from the Materials Project"}, "ground_state": {"method": "r²SCAN", "program": "our DFT code", "energy_above_hull_meV_per_atom": 27, "magnetic_order": "none"}, "notes_on_the_results": {"notes": ["Within 1.5 eV of the Fermi level the density of states, per eV and atom and averaged over about 0.1 eV, is highest (2.55) at the lower end of that range. Within 1.5 eV of the Fermi level it is lowest (0.18) at +0.65 eV.", "The rest of the states lies in shells that aren't named, such as most elements' outer s, or in no orbital, as between the atoms. At the Fermi level it is so large that the named shells are a poor description. Most metals' empty p shells aren't projected on, so their neighbours' counts and shares take in part of that weight.", "The remaining notes are on the crystal's structure and ground state.", "Learned potentials relaxed some other structures of this formula and put them higher, and DFT didn't calculate them, so one may still be lower."]}, "run_times": {"this_property": ["Our DFT code, r²SCAN single point with density of states (4 atoms, 9×9×9 k-mesh, 16×16×16 k-mesh for the density of states): 8 s on 4 vCPUs (AMD EPYC)."]}}